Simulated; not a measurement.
{"formula": "MgMn2GaO6", "space_group": "P1", "property": "relaxed structure and formation energy", "method": {"name": "r²SCAN+U (U = 1.7 eV on Mn)", "program": "dft", "known_error": "On oxides and halides with a U in our tests, it missed measured formation enthalpies by 0.03 eV per atom and volumes by 1% on average. Its competing phases and elements may have used any of our builds. Put on one zero, their energies agreed within 0.13 meV per atom in nine of ten, but about one magnetic run in fifty ended in another state."}, "notes": ["A learned potential took the relaxation's first steps, and DFT finished it. No distortion of lower symmetry was looked for, except any that an order of spins or orbitals brings, so the crystal may be unstable against one.", "The hull is built from a list of measured and predicted phases of these elements, in the same method. Most of those were relaxed by a learned potential and then loosely by DFT, which in a few left the potential's cell as it was.", "The energies of the metals with a U, and of O₂, F₂ and Cl₂, each have a shift that is fitted to measured formation enthalpies.", "A label such as Mn1 counts that element's sites, in the structure's order.", "The formation energy is relative to hcp Mg, Mn's fitted energy, α-Ga and O₂'s fitted energy.", "Our list of phases has no other structure of this formula, so none was compared.", "r²SCAN+U can choose the wrong magnetic order, or give one to a crystal that really has none."], "caution": "Some of these results are doubtful; see the notes after them.", "structure": {"cell": {"a": 4.923, "b": 5.014, "c": 5.272, "alpha": 63.24, "beta": 89.88, "gamma": 61.14}, "sites": [["Mg", "1a", 0, 0, 0], ["Mn", "1a", 0.2094, 0.579, 0.617], ["Mn", "1a", 0.7154, 0.5667, 0.1311], ["Ga", "1a", 0.5073, 0.9841, 0.5192], ["O", "1a", 0.1256, 0.0507, 0.3478], ["O", "1a", 0.3115, 0.1129, 0.8124], ["O", "1a", 0.43, 0.4586, 0.34], ["O", "1a", 0.5849, 0.4854, 0.8321], ["O", "1a", 0.8154, 0.7589, 0.3386], ["O", "1a", 0.9238, 0.7484, 0.8286]], "relaxed_in": "r²SCAN+U (U = 1.7 eV on Mn)", "before_relaxation": {"source": "a calculated one from the Alexandria database", "space_group": "P1", "cell": {"a": 5.013, "b": 5.088, "c": 5.363, "alpha": 63.08, "beta": 89.94, "gamma": 61}, "sites": [["Mg", "1a", 0, 0, 0], ["Mn", "1a", 0.2083, 0.5799, 0.6177], ["Mn", "1a", 0.7128, 0.5699, 0.1299], ["Ga", "1a", 0.5051, 0.9855, 0.5178], ["O", "1a", 0.1228, 0.055, 0.3456], ["O", "1a", 0.3132, 0.1077, 0.8149], ["O", "1a", 0.4255, 0.4615, 0.3374], ["O", "1a", 0.5868, 0.4863, 0.8307], ["O", "1a", 0.8133, 0.7627, 0.3372], ["O", "1a", 0.9207, 0.7524, 0.8278]]}}, "values": {"formation_energy_eV_per_atom": -2.203, "energy_above_hull_meV_per_atom": 44, "band_gap_eV": 0.0, "states_at_fermi_level_per_eV_per_atom": 0.018, "unenhanced_sommerfeld_coefficient_mJ_per_K2_per_mol_of_atoms": 0.04, "density_g_per_cm3": 5.09, "volume_Å3_per_atom": 9.78, "magnetic_order": "ferromagnetic", "kind_of_order_is_decided_in_this_method": false, "net_moment_μB_per_formula_unit": 7.0, "dimensions_of_bonding": 3, "is_polar": true, "nearest_neighbours_Å": {"Mn–O": 1.86, "Ga–O": 1.89, "Mg–O": 1.99}, "neighbours": {"Mg": "6 O at 1.99 to 2.27 Å [MgO₆ octahedron, uneven bonds, angles 74 to 107°]", "Mn1": "6 O at 1.86 to 1.96 Å [MnO₆ octahedron, angles 83 to 99°]", "Mn2": "6 O at 1.92 to 2.21 Å [MnO₆ octahedron, uneven bonds, angles 77 to 100°]", "Ga": "6 O at 1.89 to 2.12 Å [GaO₆ octahedron, uneven bonds, angles 76 to 105°]", "O1, O3, O4 and O5": "1 Ga at 1.89 to 2.12 Å, 2 Mn at 1.90 to 2.09 Å and 1 Mg at 2.04 to 2.27 Å", "O2": "2 Mn at 1.86 and 2.21 Å, 1 Mg at 1.99 Å and 1 Ga at 2.01 Å", "O6": "2 Mn at 1.91 and 2.00 Å, 1 Mg at 2.01 Å and 1 Ga at 2.05 Å"}, "shortest_distances_of_other_pairs_Å": {"Mn–Ga": 2.77, "Mg–Mn": 2.8, "Mg–Ga": 3.55, "Mn–Mn": 3.57}, "lowest_mixture_of_other_formulas": [{"formula": "Mg2Mn3O8", "space_group": "R-3m", "share_of_atoms": 0.433, "formation_energy_eV_per_atom": -2.27, "structure_is_by_analogy": true}, {"formula": "Mn2O3", "space_group": "Pbca", "share_of_atoms": 0.25, "formation_energy_eV_per_atom": -2.018, "structure_is_from": "the Materials Project"}, {"formula": "MgGa2O4", "space_group": "P4_122", "share_of_atoms": 0.233, "formation_energy_eV_per_atom": -2.477, "structure_is_from": "OQMD"}, {"formula": "Ga2O3", "space_group": "C2/m", "share_of_atoms": 0.083, "formation_energy_eV_per_atom": -2.176, "structure_is_from": "the Materials Project"}], "energy_above_that_mixture_meV_per_atom": 44}, "notes_on_the_results": {"notes": ["The states at the Fermi level are averaged over about 0.1 eV. The mesh of k-points doesn't resolve so few, so they and the Sommerfeld coefficient are only rough.", "Through its 6 O, Mg shares a face with 1 Mn, edges with 3 Mn, and corners with 3 Mn and 6 Ga. Through its 6 O, Mn1 shares a face with 1 Mg, edges with 3 Ga, and corners with 3 Mg and 6 Mn (Mn–O–Mn 132 to 141°). Through its 6 O, Mn2 shares a face with 1 Ga, edges with 3 Mg, and corners with 6 Mn (Mn–O–Mn 132 to 141°) and 3 Ga. Through its 6 O, Ga shares a face with 1 Mn, edges with 3 Mn, and corners with 6 Mg and 3 Mn.", "The gap depends on the magnetic order: on the k-points of the final runs in r²SCAN+U, an order with opposed spins at +5.9 meV per Mn has a gap of about 0.5 eV, where the given order has none.", "Occupations of the d shells' natural orbitals, out of 1 for each spin, with U = 1.7 eV on Mn: Mn1, majority 0.99 × 3, 0.55, 0.52 and minority 0.30, 0.28, 0.11 × 2, 0.10; Mn2, majority 0.99 × 3, 0.95, 0.48 and minority 0.23, 0.16, 0.08, 0.06 × 2.", "The electrons with a U may settle in several states, and this is the lowest that a search found in this cell.", "Any gap is under 0.05 eV, as the valence and conduction bands touch or nearly do.", "The crystal comes out as a metal with its U, which suits insulators: a U favours moments, and an order of charges or orbitals that would open a gap can be missed."]}, "run_times": {"relaxation_and_ground_state": ["The learned potential PET-OMat, first guess at the structure, which DFT may not use (10 atoms): 10 s on 4 vCPUs (Intel Xeon).", "r²SCAN+U single point, 12 runs (10 atoms, spin-polarised): from 12 s (48 k-points, light settings) to 30 s (5×5×5 k-mesh) on 4 vCPUs, summing to 4.0 min.", "r²SCAN+U single point, 23 runs (spin-polarised): from 13 s (10 atoms, 294 k-points, light settings) to 58 s (20 atoms, 480 k-points) on 16 vCPUs (AMD EPYC), summing to 8.1 min.", "r²SCAN+U search for the lowest filling of the orbitals, 2 runs (10 atoms, 3×3×3 k-mesh, spin-polarised, light settings): 11 to 18 s each on 4 vCPUs (AMD EPYC).", "r²SCAN+U relaxation, 5 runs (spin-polarised): from 35 s (10 atoms, 210 k-points, 8 steps) to 61 s (10 atoms, 900 k-points, 2 steps) on 16 vCPUs (AMD EPYC), summing to 4.1 min.", "r²SCAN+U single point with band energies, 5 runs (10 atoms, 960 k-points, spin-polarised): from 49 s (bands at 30 k-points) to 72 s (bands at 531 k-points) on 16 vCPUs (AMD EPYC), summing to 5.1 min.", "Together these used 4.9 vCPU-hours."]}}